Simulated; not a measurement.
{"formula": "K2BaUTe4", "space_group": "P2/m", "property": "magnetic ordering temperature, exchange couplings and magnons", "method": {"name": "r²SCAN+rVV10 fit to collinear orders' energies, with a classical Monte Carlo", "program": "The DFT code and UppASD 6.0.2", "known_error": "Our tests had too few crystals with such spins to give its error."}, "notes": ["The couplings are from the energies of collinear orders, with the relaxed crystal held. 12 runs were made, in cells of up to 16 atoms. The k-meshes have 27 to 36 points.", "The Curie–Weiss temperature is much rougher than an ordering temperature, and can have the wrong sign where couplings compete.", "With the same couplings, quantum spins S would have mean-field and Curie–Weiss temperatures (S + 1)/S times as large as these classical ones.", "The remaining notes are on the crystal's structure and ground state.", "A partly filled 5f shell has several states in r²SCAN, and a calculation can end in one that is up to 0.1 eV per atom above the lowest, with another gap and another ranking of the magnetic orders.", "The ground state's moments on uranium are the spins alone, without the orbital moments that spin–orbit coupling brings. The real moments on uranium, and their order, may be quite different, or they may vanish.", "Spin–orbit coupling, which is left out, splits the 5f bands of uranium, and may change the band gap markedly.", "r²SCAN+rVV10 can choose the wrong magnetic order, or give one to a crystal that really has none."], "caution": "Some of these results are doubtful; see the notes after them.", "values": {"neel_temperature_K": null}, "structure": {"cell": {"a": 8.327, "b": 4.717, "c": 8.46, "beta": 108.46}, "sites": [["K", "1a", 0, 0, 0], ["K", "1e", 0.5, 0.5, 0], ["Ba", "1f", 0, 0.5, 0.5], ["U", "1g", 0.5, 0, 0.5], ["Te", "2m", 0.2766, 0, 0.7225], ["Te", "2n", 0.2857, 0.5, 0.2854]], "relaxed_in": "r²SCAN+rVV10", "starting_structure": "a calculated one from the Alexandria database"}, "ground_state": {"method": "r²SCAN+rVV10", "program": "dft", "energy_above_hull_meV_per_atom": 29, "magnetic_order": "antiferromagnetic"}, "notes_on_the_results": {"notes": ["The fit is too poor for any of the figures below to be given as a value. Such a misfit comes from couplings of more than two spins, from orbitals that are filled differently in different orders, or from longer couplings than could be fitted.", "They are fitted to E = −Σ J e·e over pairs of unit vectors, so a positive J favours parallel spins. There are 3 couplings, out to 8.5 Å, which take in those of longer bonds. Of the couplings, 2 are too small to tell from none, and taken as none. The fit misses the energies by 1.6 meV per spin, where those energies span 12 meV per spin. The spins are U 2.0 μB, by the orders' net moments. Spin–orbit coupling is left out, and the functional describes the f moments of U badly, so what follows may be far from the truth.", "The chief couplings in meV, each with the first atom's number of such neighbours: U–U −4.34 (2 at 4.72 Å).", "All of one atom's couplings add up to: U −8.68 meV.", "Cooled in UppASD, the model ends in a spiral or canted state, 8.7 meV per spin below this order. In that state the U–U pairs at 4.72 Å that are parallel in this order have a mean cosine of −1.00.", "In a classical Monte Carlo (UppASD) it is disordered even at a twenty-fifth of the 34 K of mean field, so no ordering temperature or magnons are given. Its couplings of over a twentieth of the strongest join the spins only into chains. The Curie–Weiss temperature is −34 K for these classical spins.", "The remaining notes are on the crystal's structure and ground state.", "In r²SCAN+rVV10, a gap as narrow as this crystal's is often half the real one, or less."]}, "run_times": {"this_property": ["r²SCAN+rVV10 single point, 12 runs (16 atoms, spin-polarised): from 16 s (3×3×3 k-mesh) to 54 s (32 k-points) on 16 vCPUs (Intel Xeon), summing to 5.2 min.", "UppASD, classical Heisenberg Monte Carlo temperature scan with the model's ground state (2 spins and 2 couplings per cell, supercells of some thousands of spins): 21 s on 16 vCPUs (AMD EPYC).", "Together these used 89 vCPU-minutes."]}}